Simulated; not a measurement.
{"formula": "Ba3Sc2O7", "space_group": "I4/mmm", "property": "magnetic moments under pressure", "method": {"name": "r²SCAN, from cells of slightly less and more volume with the shape and atoms relaxed, at 0 K", "program": "dft", "known_error": "In our tests of r²SCAN on three strongly magnetic metals, the net moment's fall with pressure was within 12% of the measured one in two of them, but three times too small in YFe₂, and in 29 crystals whose d ln m/d ln V was 1 or more, another meta-GGA found no magnetic order in half, and typically differed by a factor of two in the rest."}, "notes": ["The remaining notes are on the crystal's structure and ground state.", "Without a U, r²SCAN can turn an insulating oxide or halide with moments into a metal.", "r²SCAN can give a metal moments that are too large, or that the real one lacks, and can choose the wrong order."], "caution": "The crystal's structure or ground state is in some doubt; see the notes after the results.", "values": {"log_moment_slope_with_log_volume": 0.26, "hydrostatic_bulk_modulus_GPa": 106}, "structure": {"cell": {"a": 4.179, "c": 21.649}, "sites": [["Ba", "2a", 0, 0, 0], ["Ba", "4e", 0, 0, 0.1832], ["Sc", "4e", 0, 0, 0.4031], ["O", "2b", 0, 0, 0.5], ["O", "4e", 0, 0, 0.3058], ["O", "8g", 0, 0.5, 0.096]], "relaxed_in": "r²SCAN", "starting_structure": "a calculated one from the Alexandria database"}, "ground_state": {"method": "r²SCAN", "program": "dft", "energy_above_hull_meV_per_atom": 81, "magnetic_order": "ferromagnetic", "kind_of_order_is_decided_in_this_method": false}, "notes_on_the_results": {"notes": ["With 2% less and more volume (steps of 0.02 in ln V), and the shape and atoms relaxed, in the same magnetic order, the pressure changes by +2.23 and −2.03 GPa, which is a bulk modulus of 106 GPa. Each 1% of volume changes a by 0.33% and c by 0.34%.", "The integral of the spin density's size, which is 0.20 μB per atom, changes by −0.52% when squeezed and by +0.51% when stretched, so d ln m/d ln V is 0.26. The net moment doesn't change.", "The remaining notes are on the crystal's structure and ground state.", "The magnetic order is undecided, since the lowest states are too close to rank with confidence."]}, "run_times": {"this_property": ["r²SCAN relaxation in a fixed cell, 5 runs (12 atoms, 576 k-points, spin-polarised): from 15 s (3 steps) to 24 s (5 steps) on 16 vCPUs (AMD EPYC), summing to 92 s."]}}